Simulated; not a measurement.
{"formula": "Mg3B7O13F", "space_group": "R3c", "property": "second-order optical susceptibility", "method": {"name": "r²SCAN perturbation theory to third order, for the electrons at low frequency with the ions held", "program": "The DFT code, with our own scripts for the figures over directions", "known_error": "In our tests on 17 crystals with gaps over 1.5 eV in r²SCAN, a main entry was typically 15% from the one measured with infrared light and at worst 3 times it, in NaNO₂, and small entries were far rougher."}, "notes": ["The response has local fields but no excitons, and keeps r²SCAN's own gap, which is about 5.8 eV on its k-mesh, though a mesh can miss the band edges.", "d is half of χ⁽²⁾, in Voigt's notation with x along a and z along c. Symmetry, and Kleinman's at low frequency, gives the entries that aren't listed, and all change sign in the inverted crystal.", "A powder's d is Kurtz and Perry's root mean square over orientations, which ignores phase matching. The largest d is a size, without its sign.", "Miller's ratio is the powder's d over the cube of the mean linear susceptibility.", "The remaining notes are on the crystal's structure and ground state.", "The gap in r²SCAN is typically 20 to 30% too narrow, by our tests."], "values": {"powder_d_pm_per_V": 0.45, "largest_d_with_pump_and_harmonic_polarised_alike_pm_per_V": 0.83, "light_polarised_for_that_d": "along c", "d_pm_per_V": {"d33": -0.83, "d22": -0.32, "d31": 0.3}, "refractive_indices_for_light_polarised": {"across c": 1.611, "along c": 1.585}, "miller_ratio_pm_per_V": 0.116}, "structure": {"cell": {"a": 8.46, "c": 21.13}, "sites": [["Mg", "18b", 0.059, 0.529, 0], ["B", "6a", 0, 0, 0.1122], ["B", "18b", 0.0055, 0.4996, 0.2591], ["B", "18b", 0.1009, 0.2053, 0.4807], ["O", "6a", 0, 0, 0.4975], ["O", "18b", 0.0226, 0.4389, 0.6971], ["O", "18b", 0.0272, 0.2268, 0.9219], ["O", "18b", 0.0679, 0.3719, 0.1391], ["O", "18b", 0.1642, 0.0055, 0.6146], ["F", "6a", 0, 0, 0.3064]], "relaxed_in": "r²SCAN", "starting_structure": "a guess, made by putting other elements into another crystal's structure, and relaxing or resizing it with learned potentials"}, "ground_state": {"method": "r²SCAN", "program": "dft", "energy_above_hull_meV_per_atom": 0, "magnetic_order": "none"}, "run_times": {"this_property": ["r²SCAN DFPT Raman tensors and χ⁽²⁾ with their ground state (48 atoms, 2×2×2 k-mesh, 3×3×3 k-mesh for the density and further k-points of its own for the field's response): 2.8 min on 16 vCPUs (Intel Xeon)."]}}